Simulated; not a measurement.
{"formula": "SrMgCuSi2", "space_group": "I-4m2", "property": "Bader charges", "method": {"name": "r²SCAN, with Bader's analysis of the density", "program": "our DFT code", "known_error": "In our tests on over 100 crystals, our DFT code's and VASP's mean charges of an element differed by 0.01 e in the median, and by about 0.3 e at most, in perchlorates, where our DFT code's match a calculation with all the electrons."}, "notes": ["A Bader charge is not an oxidation state: in a salt it's usually smaller, and in an alloy it also counts how the atoms share the space.", "Our own script averages the atoms' charges, and gives any maximum of the density on a bond between two like atoms of a non-metal or metalloid to those atoms.", "Electrons between the atoms, as in an electride, count as an atom's unless the density has a maximum there."], "structure": {"cell": {"a": 4.281, "c": 10.723}, "sites": [["Sr", "2a", 0, 0, 0], ["Mg", "2c", 0, 0.5, 0.25], ["Cu", "2d", 0, 0.5, 0.75], ["Si", "4e", 0, 0, 0.3886]], "relaxed_in": "r²SCAN", "starting_structure": "a calculated one from the Open Quantum Materials Database"}, "values": {"mean_charges_e": {"Sr": 1.35, "Mg": 1.55, "Cu": -0.33, "Si": -1.28}, "mean_basin_volumes_Å3": {"Sr": 18.3, "Mg": 6.3, "Cu": 18.5, "Si": 27.6}}, "ground_state": {"method": "r²SCAN", "program": "our DFT code", "energy_above_hull_meV_per_atom": 68, "magnetic_order": "none"}, "run_times": {"this_property": ["Our DFT code, r²SCAN single point with Bader charges (5 atoms, 864 k-points): 14 s on 4 vCPUs (AMD EPYC)."]}}